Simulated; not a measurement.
{"material": "amorphous Ti₀.₇Ba₀.₃O₁.₇ on 4H-SiC", "family": "amorphous insulators on GaN and silicon carbide", "design": {"channel": "4H-SiC", "host": "Ti", "guest": "Ba", "share": 0.3, "nitrogen": 0}, "what": "one cell of amorphous Ti₀.₇Ba₀.₃O₁.₇", "formula": "Ba11Ti26O63", "method": "Quenched from the melt with the learned potential PET-MAD, which also gave the vibrations, and relaxed with its cell in r²SCAN (our DFT code). The gap with vibrations is from one snapshot, so its difference from the gap at rest is noisy. A gap is at Γ. It passes over one filled level for every 20 anions, and up to as many empty ones that are spread over fewer than ten atoms. The number of empty levels that are passed over is 1 in r²SCAN, 0 in HSE06, and in dielectric-dependent PBE0 0 at rest and 1 in the snapshot. So those four gaps may not all end on the same level. With no empty level passed over in each, and the same filled ones, the gaps would be 3.58, 4.78, 5.70 and 5.36 eV. Our DFT code is version 0.2.0, and VASP is version 6.6.1, in our patched build r10. PET-MAD gives forces in two ways, as the gradient of its energy and by a quicker direct prediction, which needn't agree with it. This cell was quenched with the gradient, and the glasses in the method's own check against measurements with the direct forces. The optical permittivity is from r²SCAN in VASP.", "check_against_measurements": {"summary": "Barriers for holes were compared with 18 photoemission values from three groups, mostly of simple oxides on GaN. A change of insulator within one group's values was 0.63 eV off, against 1.03 eV for predicting no change, but among the metal oxides alone it was hardly better than predicting no change. Barriers for electrons failed the same check (1.6 eV off, no better than no change), and oxynitrides, the interface's own dipole and the other properties are unchecked.", "properties": {"barrier for holes": {"bar": "missed, with an error in a change of 0.63 eV, where 0.5 was allowed and predicting no change gives 1.03", "least_change_taken_as_resolved": "0.65 eV"}}, "failed": {"barrier for electrons": "an error in a change of 1.63 eV, against a bar of 0.50 and 1.60 for predicting no change"}}, "known_limit": "Against 12 measured cases on GaN and SiC, ten of this method's conduction edges were within about 0.8 eV, as often high as low. MgO's was about 3 eV too low, and that of an oxide of Al and Ti 1.5 eV too high. So a change in the barrier for electrons between insulators was no better than predicting none.", "caveats": ["By our own rule, a cell is partly crystallised if its cations' strongest Bragg peak is over half a perfect crystal's. Glassy ones have 0.15 to 0.4 of it, and some lie between.", "The hybrid's gaps of these glasses can miss those of real films by about 2 eV either way. Silica's is 9.9 eV against a measured 8.9 (Afanas'ev and Stesmans, 2000), and MgO's barriers on GaN are 2.3 eV for holes and 0.1 for electrons, against a measured 1.2 and 2.8 (Supardan and colleagues, 2019)."], "quench_ps": 13.8, "partly_crystallised": false, "density_g_cm3": 3.718, "optical_permittivity_zz": 3.768, "gap_ev": {"r2scan": 3.653, "hse06": 4.782, "dielectric_dependent_pbe0": 5.7, "dielectric_dependent_pbe0_with_vibrations": 5.454}, "cations": {"Ba": {"anions_around": 6.364, "median_bond_angstrom": 2.743}, "Ti": {"anions_around": 4.962, "median_bond_angstrom": 1.892}}, "largest_force_left_ev_angstrom": 0.039, "structure_from_learned_potential": {"lattice_angstrom": [[11.884, 0.0, 0.0], [0.0, 11.884, 0.0], [0.0, 0.0, 11.884]], "sites_fractional": [["Ti", 0.3809, 0.5345, 0.7047], ["Ti", 0.697, 0.8535, 0.2536], ["O", 0.0495, 0.8895, 0.0611], ["Ba", 0.1255, 0.2502, 0.2564], ["Ba", 0.7336, 0.5762, 0.4037], ["O", 0.9977, 0.389, 0.1162], ["Ti", 0.8213, 0.063, 0.3648], ["Ba", 0.859, 0.8116, 0.0042], ["O", 0.0166, 0.0608, 0.8871], ["O", 0.7548, 0.2386, 0.0822], ["Ti", 0.3011, 0.1843, 0.9805], ["O", 0.5698, 0.3437, 0.1592], ["O", 0.5262, 0.8544, 0.4859], ["Ba", 0.0987, 0.1128, 0.6963], ["O", 0.8923, 0.2, 0.7583], ["O", 0.2202, 0.0707, 0.0525], ["O", 0.5719, 0.7793, 0.6913], ["Ti", 0.4575, 0.8063, 0.3271], ["O", 0.542, 0.5602, 0.7841], ["O", 0.6701, 0.3316, 0.3594], ["Ti", 0.4665, 0.729, 0.5763], ["Ti", 0.6144, 0.1065, 0.7041], ["O", 0.1472, 0.3743, 0.4353], ["O", 0.4297, 0.3878, 0.6889], ["O", 0.7306, 0.6165, 0.6152], ["O", 0.3509, 0.7056, 0.6692], ["O", 0.6519, 0.2329, 0.6329], ["O", 0.3815, 0.2069, 0.2728], ["Ti", 0.7225, 0.2833, 0.5062], ["O", 0.3768, 0.4377, 0.288], ["Ti", 0.3574, 0.2468, 0.7484], ["O", 0.6958, 0.1068, 0.8308], ["Ba", 0.4448, 0.3402, 0.4728], ["O", 0.8373, 0.7594, 0.2499], ["Ba", 0.7925, 0.8249, 0.6149], ["Ti", 0.2971, 0.4392, 0.9657], ["Ti", 0.3603, 0.0743, 0.3515], ["Ti", 0.0725, 0.028, 0.0273], ["O", 0.7548, 0.4329, 0.7559], ["Ti", 0.0984, 0.971, 0.4233], ["O", 0.8548, 0.3287, 0.5576], ["O", 0.5188, 0.7556, 0.9373], ["Ti", 0.5911, 0.7031, 0.8219], ["Ti", 0.7173, 0.3236, 0.215], ["Ti", 0.8, 0.5223, 0.892], ["Ti", 0.8543, 0.0634, 0.8512], ["O", 0.6427, 0.9912, 0.6111], ["O", 0.4375, 0.14, 0.0117], ["O", 0.3741, 0.3182, 0.8909], ["O", 0.9021, 0.5798, 0.0184], ["O", 0.751, 0.9249, 0.4164], ["O", 0.9961, 0.1257, 0.1277], ["O", 0.9333, 0.6931, 0.4576], ["O", 0.369, 0.7277, 0.431], ["O", 0.9378, 0.4275, 0.8581], ["O", 0.2079, 0.0802, 0.3919], ["O", 0.3147, 0.5297, 0.8398], ["Ti", 0.5977, 0.9876, 0.4573], ["Ba", 0.5969, 0.2853, 0.9313], ["O", 0.8552, 0.9332, 0.7871], ["O", 0.5024, 0.5806, 0.5723], ["Ti", 0.6438, 0.5106, 0.6619], ["O", 0.7088, 0.1306, 0.4464], ["O", 0.8006, 0.9966, 0.2218], ["O", 0.3625, 0.9381, 0.2893], ["O", 0.4684, 0.0871, 0.4596], ["Ti", 0.9686, 0.7344, 0.3218], ["O", 0.2519, 0.5083, 0.6073], ["O", 0.4149, 0.7423, 0.1959], ["O", 0.0165, 0.6032, 0.2447], ["O", 0.0888, 0.8346, 0.3455], ["O", 0.1627, 0.5161, 0.0107], ["O", 0.7446, 0.6683, 0.8595], ["O", 0.6085, 0.7302, 0.3106], ["O", 0.2841, 0.3079, 0.0933], ["O", 0.0438, 0.3572, 0.6674], ["O", 0.4704, 0.1481, 0.7373], ["O", 0.9655, 0.051, 0.42], ["Ba", 0.5772, 0.6168, 0.1055], ["Ti", 0.9241, 0.5165, 0.1527], ["O", 0.3985, 0.4871, 0.0671], ["O", 0.1482, 0.3129, 0.9275], ["O", 0.79, 0.4664, 0.2135], ["O", 0.2673, 0.1452, 0.8267], ["Ti", 0.1693, 0.3798, 0.5786], ["O", 0.8291, 0.2024, 0.2748], ["Ti", 0.0537, 0.414, 0.9677], ["Ba", 0.1743, 0.7102, 0.5441], ["Ti", 0.8968, 0.3418, 0.7145], ["Ba", 0.4591, 0.93, 0.0655], ["O", 0.261, 0.2579, 0.6201], ["O", 0.7023, 0.4697, 0.9814], ["O", 0.8242, 0.0318, 0.0005], ["O", 0.6656, 0.8361, 0.1107], ["Ba", 0.2532, 0.6058, 0.2098], ["O", 0.6428, 0.4203, 0.5388], ["O", 0.1171, 0.9279, 0.5616], ["Ti", 0.8425, 0.1193, 0.1286], ["Ti", 0.4118, 0.342, 0.1832], ["O", 0.5721, 0.9465, 0.2947]]}, "structure_after_r2scan": {"lattice_angstrom": [[11.883, 0.053, -0.325], [0.053, 11.604, 0.038], [-0.325, 0.038, 12.199]], "sites_fractional": [["Ti", 0.3793, 0.5354, 0.7061], ["Ti", 0.6991, 0.8435, 0.263], ["O", 0.0515, 0.8853, 0.0548], ["Ba", 0.1361, 0.2586, 0.2523], ["Ba", 0.753, 0.5593, 0.4086], ["O", 0.0081, 0.3906, 0.1041], ["Ti", 0.8244, 0.0607, 0.3665], ["Ba", 0.8528, 0.8114, 0.0136], ["O", 0.0178, 0.0794, 0.896], ["O", 0.7492, 0.234, 0.0884], ["Ti", 0.3035, 0.1818, 0.9806], ["O", 0.5671, 0.35, 0.1613], ["O", 0.541, 0.8458, 0.4862], ["Ba", 0.0926, 0.1076, 0.7038], ["O", 0.889, 0.204, 0.7558], ["O", 0.2197, 0.0704, 0.0517], ["O", 0.5682, 0.7825, 0.6956], ["Ti", 0.4632, 0.8018, 0.3315], ["O", 0.5425, 0.558, 0.7803], ["O", 0.6808, 0.3391, 0.3579], ["Ti", 0.4642, 0.7308, 0.5769], ["Ti", 0.6122, 0.1061, 0.7032], ["O", 0.1466, 0.3657, 0.4399], ["O", 0.4265, 0.3834, 0.6937], ["O", 0.7227, 0.6124, 0.6085], ["O", 0.3507, 0.7091, 0.6669], ["O", 0.6407, 0.231, 0.6264], ["O", 0.3799, 0.2091, 0.2694], ["Ti", 0.711, 0.284, 0.5046], ["O", 0.3619, 0.4413, 0.2799], ["Ti", 0.3553, 0.2435, 0.7529], ["O", 0.6984, 0.1127, 0.8285], ["Ba", 0.4177, 0.3509, 0.4741], ["O", 0.8396, 0.7482, 0.2583], ["Ba", 0.7862, 0.8211, 0.6264], ["Ti", 0.2913, 0.444, 0.9566], ["Ti", 0.3636, 0.0738, 0.346], ["Ti", 0.0698, 0.0308, 0.0335], ["O", 0.7472, 0.4326, 0.7553], ["Ti", 0.1038, 0.9756, 0.4232], ["O", 0.8394, 0.3424, 0.5598], ["O", 0.5241, 0.751, 0.9388], ["Ti", 0.5891, 0.7027, 0.8232], ["Ti", 0.7174, 0.3215, 0.2157], ["Ti", 0.7958, 0.5253, 0.8854], ["Ti", 0.8574, 0.0689, 0.8561], ["O", 0.6483, 0.9928, 0.6104], ["O", 0.4403, 0.1357, 0.0155], ["O", 0.3733, 0.3179, 0.8921], ["O", 0.9048, 0.5794, 0.0153], ["O", 0.7583, 0.9201, 0.4203], ["O", 0.9995, 0.1221, 0.1411], ["O", 0.9521, 0.6732, 0.4571], ["O", 0.3711, 0.7317, 0.4337], ["O", 0.9375, 0.4431, 0.8472], ["O", 0.2137, 0.0809, 0.3852], ["O", 0.3164, 0.5353, 0.8374], ["Ti", 0.6046, 0.9863, 0.4573], ["Ba", 0.5945, 0.2838, 0.9342], ["O", 0.864, 0.937, 0.7924], ["O", 0.4891, 0.576, 0.5774], ["Ti", 0.6339, 0.5075, 0.6539], ["O", 0.7114, 0.1295, 0.4444], ["O", 0.8047, 0.9904, 0.2262], ["O", 0.366, 0.9344, 0.2862], ["O", 0.4732, 0.0845, 0.4553], ["Ti", 0.975, 0.7239, 0.3257], ["O", 0.2488, 0.5042, 0.608], ["O", 0.4218, 0.7358, 0.2018], ["O", 0.0221, 0.597, 0.2413], ["O", 0.088, 0.8345, 0.3502], ["O", 0.162, 0.5372, 0.9998], ["O", 0.7475, 0.6761, 0.8516], ["O", 0.6159, 0.7205, 0.3174], ["O", 0.2817, 0.3069, 0.0862], ["O", 0.0361, 0.3575, 0.664], ["O", 0.4695, 0.1421, 0.7433], ["O", 0.9698, 0.0557, 0.4242], ["Ba", 0.5787, 0.6078, 0.1108], ["Ti", 0.9264, 0.5126, 0.1471], ["O", 0.3932, 0.4876, 0.066], ["O", 0.1526, 0.3393, 0.913], ["O", 0.7955, 0.4624, 0.2067], ["O", 0.2661, 0.1424, 0.8306], ["Ti", 0.1602, 0.3761, 0.5811], ["O", 0.8293, 0.1999, 0.2772], ["Ti", 0.0532, 0.4338, 0.9607], ["Ba", 0.1738, 0.7108, 0.5412], ["Ti", 0.8914, 0.3482, 0.7121], ["Ba", 0.4605, 0.9228, 0.0724], ["O", 0.2523, 0.2526, 0.6275], ["O", 0.7021, 0.4748, 0.9747], ["O", 0.8331, 0.034, 0.0033], ["O", 0.6644, 0.8284, 0.1216], ["Ba", 0.2473, 0.6183, 0.1908], ["O", 0.6229, 0.4199, 0.5298], ["O", 0.1301, 0.9337, 0.5586], ["Ti", 0.8449, 0.1144, 0.136], ["Ti", 0.4076, 0.3488, 0.1783], ["O", 0.5757, 0.9417, 0.2991]]}, "run_times": ["r²SCAN and HSE06 on the channel's crystal in our DFT code (8 atoms): 8 s on 16 vCPUs (Intel Xeon).", "melt and quench of the insulator on the channel with PET-MAD, 10 runs (272 atoms): 665 to 1,252 s each on 16 vCPUs (AMD EPYC, Intel Xeon).", "r²SCAN relaxation of the stack in our DFT code, 10 runs (368 atoms): 292 to 510 s each on 16 vCPUs (Intel Xeon).", "melt, quench and vibrations of the glass with PET-MAD, on its energy's gradient, 6 runs (100 atoms): 2,060 to 2,357 s each on 4 vCPUs (Intel Xeon).", "r²SCAN relaxation of the glass in our DFT code, 6 runs (100 atoms): 282 to 665 s each on 16 vCPUs (AMD EPYC, Intel Xeon).", "levels of the glass in our DFT code, once with HSE06 and twice with dielectric-dependent PBE0, 6 runs (100 atoms): 303 to 788 s each on 16 vCPUs (AMD EPYC, Intel Xeon)."]}